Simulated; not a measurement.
{"formula": "TlGeI3", "space_group": "Pnma", "property": "orbital make-up of the electronic states", "method": {"name": "r²SCAN+rVV10, with Löwdin's projections of the states", "program": "our DFT code", "known_error": "In our tests on 61 crystals, our DFT code and VASP agreed within 0.05 eV on a centre and 1 point on a share nine times in ten, but another choice of orbitals often changes a share by 10 to 60% of itself, and typically moves a centre by 0.1 eV, or by 0.3 for an early metal's d and 0.7 for a metal's p."}, "notes": ["Our DFT code projects the states on free atoms' orbitals, made orthogonal by Löwdin's method, and our own script averages over energy, so counts and shares are approximate.", "A shell's centre is the mean energy of the middle 80% of its filled states, over all its element's atoms, and its marks are the means around their 10% and 90% points. Its count includes its share of the bonds, so a formally empty shell has one too.", "Energies are from the valence-band top, and states are counted down to −17 eV. A shell may have gaps between its marks, so its centre is a mean and needn't be a level. Weight in a distant band can pull a mark far out, and the centre too.", "The shares of the highest filled and the lowest empty state are means over any states that are degenerate with them. Those within 0.3 eV can differ, since a flatter band nearby can outweigh that state.", "The rest of the states lies in shells that aren't named, such as most elements' outer s, or in no orbital, as between the atoms.", "These states are calculated without spin–orbit coupling, which would split I 5p and Tl 6p.", "The remaining notes are on the crystal's structure and ground state.", "Without spin–orbit coupling, the gap in r²SCAN+rVV10 of a halide of Tl or Pb is typically about 10% too narrow.", "With spin–orbit coupling a gap in r²SCAN+rVV10 is usually too narrow, so it needn't be nearer the real one than the gap without."], "caution": "The crystal's structure or ground state is in some doubt; see the notes after the results.", "structure": {"cell": {"a": 10.13, "b": 4.364, "c": 16.224}, "sites": [["Tl", "4c", 0.0629, 0.25, 0.172], ["Ge", "4c", 0.3375, 0.25, 0.9406], ["I", "4c", 0.2083, 0.25, 0.7853], ["I", "4c", 0.3364, 0.25, 0.5082], ["I", "4c", 0.4788, 0.25, 0.114]], "relaxed_in": "r²SCAN+rVV10", "starting_structure": "a calculated one from the Materials Project"}, "values": {"filled_shells": {"Tl 6s": {"electrons_per_atom": 2.0, "centre_eV": -4.47, "lower_mark_eV": -5.5, "upper_mark_eV": -1.2}, "Tl 6p": {"electrons_per_atom": 0.9, "centre_eV": null, "lower_mark_eV": null, "upper_mark_eV": -1.4}, "Ge 4s": {"electrons_per_atom": 2.0, "centre_eV": -6.52, "lower_mark_eV": -9.5, "upper_mark_eV": -0.4}, "Ge 4p": {"electrons_per_atom": 1.9, "centre_eV": null, "lower_mark_eV": null, "upper_mark_eV": -1.8}, "I 5p": {"electrons_per_atom": 5.2, "centre_eV": -1.97, "lower_mark_eV": -4.2, "upper_mark_eV": -0.7}}, "shares_within_0.3_eV_of_the_valence_band_top_percent": {"I 5p": 76, "Ge 4s": 19, "Ge 4p": 2, "Tl 6p": 1, "Tl 6s": 1, "the rest": 1}, "shares_within_0.3_eV_of_the_conduction_band_bottom_percent": {"Ge 4p": 43, "Tl 6p": 33, "I 5p": 10, "the rest": 14}, "shares_of_the_highest_filled_state_percent": {"I 5p": 78, "Ge 4s": 19, "Tl 6p": 1, "Ge 4p": 1, "the rest": 1}, "shares_of_the_lowest_empty_state_percent": {"Ge 4p": 62, "Tl 6p": 16, "I 5p": 6, "the rest": 16}}, "ground_state": {"method": "r²SCAN+rVV10", "program": "our DFT code", "energy_above_hull_meV_per_atom": 0, "magnetic_order": "none"}, "notes_on_the_results": {"notes": ["Part of Tl 6p lies far down, among the s bands, which pull its lower mark down to −12.5 eV, and can pull its centre too, which comes out at −4.04 eV, so neither is given as a value.", "Part of Ge 4p lies far down, among the s bands, which pull its lower mark down to −11.0 eV, and can pull its centre too, which comes out at −3.72 eV, so neither is given as a value.", "The remaining notes are on the crystal's structure and ground state.", "Only estimates put some other structures of this formula higher, so one may still be lower. They rest partly on a stored DFT result in our DFT code's r²SCAN, shifted by a fit to the scale of our DFT code's r²SCAN+rVV10, and partly on a structure that a learned potential relaxed, and DFT didn't.", "The ground state's band edges weren't searched for again with spin–orbit coupling, so its gap with that may be too wide."]}, "run_times": {"this_property": ["Our DFT code, r²SCAN+rVV10 single point with density of states (20 atoms, 54 k-points, 312-point k-mesh for the density of states): 1.7 min on 16 vCPUs (AMD EPYC)."]}}